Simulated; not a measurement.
{"formula": "Cr2SeSCl2", "space_group": "Pmm2", "property": "refractive index and optical absorption", "method": {"name": "r²SCAN+rVV10 by independent particles, moved to HSE06's gap, without excitons, local fields, phonons or spin–orbit coupling", "program": "dft", "known_error": "We have no test on magnets, and in our tests on 54 other crystals with direct gaps over 1.2 eV, it missed the refractive index measured below the gap by 3% on average."}, "notes": ["In a magnet one shift for all transitions is crude, and those within an ion's own shell, which colour many such crystals, are missing. Local fields would lower the index and the absorption most for light polarised perpendicular to its layers. In our tests on four layered semiconductors, that index less the one within the layers was 0.2 to 0.6 too high, so a large birefringence may be half the real one, and a small one many times too small or of the wrong sign.", "The onsets share the error of HSE06's gap. In our tests on 44 magnetic insulators of 3d metals, HSE06 missed the measured gap, mostly an edge of absorption, by 0.7 eV on average, and was usually too wide.", "Coordinates of k are in the reciprocal axes of the conventional cell.", "The remaining notes are on the crystal's structure and ground state.", "Without a U, the gap in r²SCAN+rVV10 of a compound with moments on an open d shell can be several times too narrow.", "r²SCAN+rVV10 can choose the wrong magnetic order, or give one to a crystal that really has none."], "caution": "The crystal's structure or ground state is in some doubt; see the notes after the results.", "structure": {"cell": {"a": 3.473, "b": 4.918, "c": 7.254}, "sites": [["Cr", "1a", 0, 0, 0], ["Cr", "1d", 0.5, 0.5, 0.2875], ["Se", "1b", 0, 0.5, 0.0438], ["S", "1c", 0.5, 0, 0.2277], ["Cl", "1b", 0, 0.5, 0.5086], ["Cl", "1c", 0.5, 0, 0.7773]], "relaxed_in": "r²SCAN+rVV10", "starting_structure": "a calculated one, made by putting other elements into a structure from the Materials Project or the Crystallography Open Database and relaxing it with the learned potential PET-OMat"}, "values": {"refractive_index_at_long_wavelengths": 2.79, "electronic_permittivity": 7.96, "refractive_index_at_589_nm": 2.63, "refractive_index_at_589_nm_by_polarisation": {"along a": 2.89, "along b": 2.41, "along c": 2.6}, "birefringence_at_long_wavelengths": 0.956, "birefringence_at_589_nm": 0.487, "abbe_number": null, "onset_of_direct_absorption_at_1_per_μm_eV": 1.46, "onset_above_band_gap_eV": 0.1, "onset_of_direct_absorption_at_10_per_μm_eV": 1.69, "direct_absorption_at_589_nm_per_μm": 20, "efficiency_of_an_ideal_solar_cell_0.5_μm_thick_by_direct_absorption_percent": 29.6}, "ground_state": {"method": "r²SCAN+rVV10", "program": "dft", "energy_above_hull_meV_per_atom": 24, "magnetic_order": "ferromagnetic", "kind_of_order_is_decided_in_this_method": false}, "notes_on_the_results": {"notes": ["Every transition is moved up by 0.59 eV, which makes the least direct gap 1.46 eV, as in HSE06. The band gap in HSE06 is 1.36 eV, and without a phonon or the flip of a spin nothing is absorbed between the two.", "The transition across r²SCAN+rVV10's least direct gap, at the zone-boundary point k = (0, 0, 0.5), is weak: its Kane energy 2|p|²/m is 0.68 eV, as a mean over polarisations (0.00 along a, 2.0 along b and 0.00 along c). The first transition at that point whose mean Kane energy is 1 eV or more lies 0.44 eV higher.", "Some polarisation reaches 1 per μm at 1.46 eV, and at 2.32 eV all of them do, a spread of 0.87 eV. By axis, it is first reached at 1.73 eV along a, 1.46 eV along b and 2.32 eV along c.", "Up to 8 eV, the mean ε₂, smoothed by 0.1 eV, has peaks of 7.4 at 1.9 eV, 8.1 at 4.1 eV, 6.5 at 5.2 eV and 4.9 at 6.5 eV.", "Light of 589 nm lies above the direct gap, so the index there is the real part of a complex one, which we haven't tested and which can change fast with the wavelength. The mean index doesn't rise from 656 nm to 486, where it is 3.36 and 2.71, so it has no Abbe number.", "The mean indices, the absorption, its onsets and the efficiency are from n and k averaged over the three principal polarisations, whose permittivities are the eigenvalues of the complex tensor. The electronic permittivity is the mean of those eigenvalues in the static limit, and so needn't be the mean index squared. At 589 nm the three polarisations have indices of 2.41, 2.60 and 2.89, and coefficients 4πk/λ of 57, 0.60 and 1.8 per μm. Where the polarisations differ much, a real film or powder can be far from their mean, depending on its grains' size and orientation. Strong transitions at lower photon energies push at least one polarisation's ε₁ near or below zero there. Local fields and those transitions' lifetimes would move and weaken that resonance, so the values at this wavelength are only rough.", "Sunlight (AM1.5G) offers 34.5 mA/cm² above the band gap of 1.36 eV, of which a film 500 nm thick on a mirror, with no reflection at its front, absorbs 30.4 by direct transitions. With only the radiative loss of a perfect absorber with that gap, a film's efficiency would be 29.6%.", "The remaining notes are on the crystal's structure and ground state.", "The magnetic order is undecided, since the lowest states are too close to rank with confidence."]}, "run_times": {"this_property": ["HSE06 single point with band energies (6 atoms, 64 k-points, bands at 3 k-points, spin-polarised): 39 s on 16 vCPUs (Intel Xeon).", "r²SCAN+rVV10 single point with independent-particle optics (6 atoms, 320 k-points, 160-point k-mesh for the optics, 70 bands, k·p interpolation between the k-points, spin-polarised): 2.0 min on 4 vCPUs (Intel Xeon).", "r²SCAN+rVV10 single point with independent-particle optics (6 atoms, 320 k-points, 1 k-point for the optics, 20 empty bands, spin-polarised): 2.2 min on 4 vCPUs (Intel Xeon).", "Together these used 27 vCPU-minutes."]}}